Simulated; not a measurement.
{"formula": "Ag6ClF7", "space_group": "R3", "property": "relaxed structure and formation energy", "method": {"name": "r²SCAN", "program": "dft", "known_error": "On oxides and halides in our tests, it missed measured formation enthalpies by 0.07 eV per atom and volumes by 1% on average. Its competing phases and elements may have used any of our builds. Put on one zero, their energies agreed within 0.13 meV per atom in nine of ten, but about one magnetic run in fifty ended in another state."}, "notes": ["DFT took every step of the relaxation. No distortion of lower symmetry was looked for, except any that an order of spins or orbitals brings, so the crystal may be unstable against one.", "The hull is built from a list of measured and predicted phases of these elements, in the same method. Most of those were relaxed by a learned potential and then loosely by DFT, which in a few left the potential's cell as it was.", "In our tests the cohesive energies of 22 transition metals missed by 0.4 eV per atom on average, and a compound carries its elements' errors in proportion.", "A label such as Ag1 counts that element's sites, in the structure's order.", "The formation energy is relative to fcc Ag, Cl₂ molecules and F₂ molecules.", "Our list of phases has no other structure of this formula, so none was compared.", "r²SCAN puts Cu's and Ag's filled d levels too high, so such a compound's gap is typically 1 to 2 eV too narrow, and can close."], "caution": "Some of these results are doubtful; see the notes after them.", "values": {"formation_energy_eV_per_atom": -1.125, "energy_above_hull_meV_per_atom": 40, "cohesive_energy_eV_per_atom": 2.89, "band_gap_eV": 0.12, "gap_is_direct": false, "least_direct_gap_eV": 0.14, "density_g_per_cm3": 6.25, "volume_Å3_per_atom": 15.47, "magnetic_order": "none", "dimensions_of_bonding": 3, "is_polar": true, "nearest_neighbours_Å": {"Ag–F": 2.19, "Ag–Cl": 2.56}, "neighbours": {"Ag1": "6 F (4 at 2.19 to 2.46 and 2 at 2.77 to 2.80 Å), 1 Cl at 2.59 Å and 1 Ag at 3.15 Å", "Ag2": "6 F at 2.21 to 2.88 Å, 1 Cl at 2.56 Å and 1 Ag at 3.15 Å", "Cl": "6 Ag (3 at 2.56 and 3 at 2.59 Å)", "F1": "6 Ag (3 at 2.30 and 3 at 2.76 Å)", "F2": "5 Ag (4 at 2.21 to 2.47 and 1 at 2.80 Å)", "F3": "5 Ag (3 at 2.19 to 2.47 and 2 at 2.77 to 2.88 Å)"}, "lowest_mixture_of_other_formulas": [{"formula": "Ag3F4", "space_group": "I-42d", "share_of_atoms": 0.75, "formation_energy_eV_per_atom": -1.241, "structure_is_by_analogy": true}, {"formula": "AgCl", "space_group": "Fm-3m", "share_of_atoms": 0.143, "formation_energy_eV_per_atom": -0.642, "structure_is_from": "the Materials Project"}, {"formula": "AgF2", "space_group": "Pbca", "share_of_atoms": 0.107, "formation_energy_eV_per_atom": -1.328, "structure_is_from": "the Materials Project"}], "energy_above_that_mixture_meV_per_atom": 40, "lower_form_from_a_second_start": {"space_group": "R3", "cell": {"a": 7.649, "c": 13.437}, "sites": [["Ag", "9b", -0.0009, 0.2971, 0], ["Ag", "9b", 0.0178, 0.6668, 0.1565], ["Cl", "3a", 0, 0, 0.4659], ["F", "3a", 0, 0, 0.0081], ["F", "9b", 0.0073, 0.4022, 0.5009], ["F", "9b", 0.08, 0.721, 0.323]]}}, "structure": {"cell": {"a": 6.919, "c": 15.675}, "sites": [["Ag", "9b", 0.0039, 0.3151, 0], ["Ag", "9b", 0.0238, 0.6865, 0.1512], ["Cl", "3a", 0, 0, 0.4019], ["F", "3a", 0, 0, 0.0493], ["F", "9b", 0.029, 0.384, 0.5101], ["F", "9b", 0.0813, 0.6792, 0.3061]], "relaxed_in": "r²SCAN", "before_relaxation": {"source": "a calculated one from the Alexandria database", "space_group": "R3", "cell": {"a": 6.976, "c": 16.564}, "sites": [["Ag", "9b", 0.0047, 0.315, 0], ["Ag", "9b", 0.0275, 0.6834, 0.1547], ["Cl", "3a", 0, 0, 0.4066], ["F", "3a", 0, 0, 0.0451], ["F", "9b", 0.0244, 0.3855, 0.5123], ["F", "9b", 0.0788, 0.6829, 0.3061]]}}, "notes_on_the_results": {"notes": ["With a gap as narrow as this crystal's, r²SCAN can put the wrong valley lowest, as it does in Ge.", "Through its 1 Cl and 6 F, each Ag shares faces with 3 Ag, edges with 7 Ag, and corners with 6 Ag.", "Started from a learned potential's guess instead, DFT relaxes the crystal into another form, with space group R3 and 16.21 Å³ per atom, which is 9 meV per atom lower, and which the energy above the hull doesn't count. That form is ferromagnetic, with moments of up to 0.21 μB within atomic spheres.", "Neighbours in that form: Ag1 has 6 F (4 at 2.26 to 2.32 and 2 at 2.63 to 2.89 Å), 1 Ag at 3.17 Å and 1 Cl at 3.24 Å [1 more Cl at 3.81 Å]. Ag2 has 5 F (3 at 2.19 to 2.30 and 2 at 2.75 to 2.83 Å), 1 Cl at 2.44 Å and 1 Ag at 3.17 Å [1 more F at 3.29 Å]. Cl has 6 Ag (3 at 2.44 and 3 at 3.24 Å). F1 has 3 Ag at 2.28 Å. F2 has 5 Ag (3 at 2.19 to 2.30 and 2 at 2.75 to 2.83 Å). F3 has 5 Ag (3 at 2.28 to 2.32 and 2 at 2.63 to 2.89 Å).", "The other values and the later notes are of the crystal, and not of that form.", "No lower state came from starting with parallel or opposed spins.", "The band gap is indirect, from a point near k = (0.34, −0.33, 1.21) to a point near k = (0.25, −0.21, 0.58). At their nearest, the two edges' k-points lie 0.28 Å⁻¹ apart. The least direct gap lies at a point near k = (0.3, −0.27, 1.08). Here k is in the reciprocal axes of the conventional cell."]}, "run_times": {"relaxation_and_ground_state": ["The learned potential PET-MAD, first guess at the structure, which DFT may not use (14 atoms): 18 s on 4 vCPUs (Intel Xeon).", "r²SCAN single point, 12 runs (14 atoms): from 5 s (4×4×4 k-mesh, light settings) to 26 s (4×4×4 k-mesh, spin-polarised, light settings) on 4 vCPUs, summing to 2.3 min.", "r²SCAN single point, 23 runs (spin-polarised): from 9 s (28 atoms, 50 k-points, light settings) to 55 s (14 atoms, 500 k-points) on 16 vCPUs, summing to 11 min.", "r²SCAN relaxation, 2 runs (14 atoms): 7 s (98 k-points, 3 steps) and 48 s (175 k-points, spin-polarised, 7 steps) on 16 vCPUs (Intel Xeon).", "r²SCAN relaxation (14 atoms, 50 k-points, 6 steps): 15 s on 4 vCPUs (Intel Xeon).", "r²SCAN single point with band energies, 2 runs (14 atoms, 5×5×5 k-mesh): 11 s (bands at 45 k-points) and 12 s (bands at 92 k-points) on 16 vCPUs (Intel Xeon).", "r²SCAN single point with band energies (14 atoms, 5×5×5 k-mesh, bands at 30 k-points): 14 s on 4 vCPUs (AMD EPYC).", "Together these used 3.4 vCPU-hours."]}}